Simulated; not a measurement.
{"formula": "VWAl", "space_group": "Cmcm", "property": "plasma frequency and Fermi velocity", "method": {"name": "r²SCAN", "program": "The DFT code and BoltzTraP2 26.3.1", "known_error": "In our tests on 28 metals, its plasma frequencies missed the measured ones by 13% in the median and were mostly too high, most of all in the magnets Fe and FeSn, at 1.7 and 2.6 times the measured."}, "notes": ["BoltzTraP2 interpolated the bands from 2584 irreducible k-points. The sums over the Fermi surface are at 300 K, without spin–orbit coupling. The plasma frequency is Drude's, unscreened. All electrons are taken to have one mean free path λ, which isn't calculated. Correlations that make electrons heavier are left out."], "structure": {"cell": {"a": 3.135, "b": 12.997, "c": 4.271}, "sites": [["V", "4c", 0, 0.0832, 0.25], ["W", "4c", 0, 0.4152, 0.25], ["Al", "4c", 0, 0.747, 0.25]], "relaxed_in": "r²SCAN", "starting_structure": "a calculated one from the Alexandria database"}, "values": {"plasma_frequency_eV": 4.26, "rms_fermi_velocity_1e5_m_per_s": 5.24, "resistivity_times_mean_free_path_1e-16_ohm_m2": 14.9, "lowest_plasma_frequency_eV": 3.81, "highest_plasma_frequency_eV": 4.57, "resistivity_times_mean_free_path_along_best_axis_1e-16_ohm_m2": 12.8, "resistivity_times_mean_free_path_along_worst_axis_1e-16_ohm_m2": 19.5}, "ground_state": {"method": "r²SCAN", "program": "dft", "energy_above_hull_meV_per_atom": 91, "magnetic_order": "none"}, "notes_on_the_results": {"notes": ["The plasma frequency is 4.57 eV along a, 4.35 along c and 3.81 along b, with a root mean square of 4.26. On their own k-mesh, these sums have 0.37 states per eV and atom at the Fermi level.", "The resistivity times λ is 12.8 × 10⁻¹⁶ Ω m² along a, 14.0 along c and 19.5 along b, with a harmonic mean of 14.9."]}, "run_times": {"this_property": ["r²SCAN single point with band energies, 4 runs (6 atoms, 560 k-points): from 19 s (bands at 168 k-points) to 25 s (bands at 320 k-points) on 4 vCPUs (Intel Xeon), summing to 87 s.", "r²SCAN single point with band energies, 4 runs (6 atoms, 560 k-points): from 6 s (bands at 396 k-points) to 16 s (bands at 1,292 k-points) on 16 vCPUs (Intel Xeon), summing to 47 s.", "BoltzTraP2, band interpolation and Boltzmann transport, 4 runs (6 atoms, 7 bands): from 8 s (168 irreducible k-points) to 42 s (2,584 irreducible k-points) on 4 vCPUs (AMD EPYC), summing to 67 s.", "Together these used 23 vCPU-minutes."]}}